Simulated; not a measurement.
{"formula": "Mg7Ti", "space_group": "Fm-3m", "property": "relaxed structure and formation energy", "method": {"name": "r²SCAN", "program": "dft", "known_error": "On alloys and other crystals with few anions or none in our tests, it missed measured formation enthalpies by 0.05 eV per atom and volumes by 1.5% on average. Its competing phases and elements may have used any of our builds. Put on one zero, their energies agreed within 0.13 meV per atom in nine of ten, but about one magnetic run in fifty ended in another state."}, "notes": ["A learned potential took the relaxation's first steps, and DFT finished it. No distortion of lower symmetry was looked for, except any that an order of spins or orbitals brings, so the crystal may be unstable against one.", "The hull is built from a list of measured and predicted phases of these elements, in the same method. Most of those were relaxed by a learned potential and then loosely by DFT, which in a few left the potential's cell as it was.", "In our tests the cohesive energies of 22 transition metals missed by 0.4 eV per atom on average, and a compound carries its elements' errors in proportion.", "The states at the Fermi level are averaged over about 0.1 eV.", "A label such as Mg1 counts that element's sites, in the structure's order.", "The formation energy is relative to hcp Mg and ω-Ti (lower in r²SCAN than its usual form).", "r²SCAN can give a metal moments that are too large, or that the real one lacks, and can choose the wrong order."], "caution": "Some of these results are doubtful; see the notes after them.", "values": {"formation_energy_eV_per_atom": 0.076, "energy_above_hull_meV_per_atom": 76, "cohesive_energy_eV_per_atom": 2.01, "band_gap_eV": 0.0, "states_at_fermi_level_per_eV_per_atom": 0.5, "unenhanced_sommerfeld_coefficient_mJ_per_K2_per_mol_of_atoms": 1.17, "density_g_per_cm3": 2.08, "volume_Å3_per_atom": 21.8, "magnetic_order": "antiferromagnetic", "kind_of_order_is_decided_in_this_method": true, "net_moment_μB_per_formula_unit": 0.0, "dimensions_of_bonding": 3, "is_polar": false, "nearest_neighbours_Å": {"Mg–Mg": 3.14, "Mg–Ti": 3.14}, "neighbours": {"Mg1": "12 Mg at 3.14 Å [cuboctahedron]", "Mg2": "10 Mg at 3.14 Å and 2 Ti at 3.14 Å [cuboctahedron]", "Ti": "12 Mg at 3.14 Å [cuboctahedron]"}, "lowest_mixture_of_other_formulas": [{"formula": "Mg", "share_of_atoms": 0.875}, {"formula": "Ti", "share_of_atoms": 0.125}], "energy_above_that_mixture_meV_per_atom": 76}, "structure": {"cell": {"a": 8.869}, "sites": [["Mg", "4a", 0, 0, 0], ["Mg", "24d", 0, 0.25, 0.25], ["Ti", "4b", 0.5, 0.5, 0.5]], "relaxed_in": "r²SCAN", "before_relaxation": {"source": "a calculated one from the Alexandria database", "space_group": "Fm-3m", "cell": {"a": 8.885}, "sites": [["Mg", "4a", 0, 0, 0], ["Mg", "24d", 0, 0.25, 0.25], ["Ti", "4b", 0.5, 0.5, 0.5]]}}, "notes_on_the_results": {"notes": ["Learned potentials relaxed some other structures of this formula and put them higher, and DFT didn't calculate them, so one may still be lower. The nearest is in space group P-6m2, and is estimated to lie about 10 meV per atom higher.", "The relaxed crystal is itself among the listed phases, one from the Materials Project, and the Materials Project or the COD lists a sample in its space group.", "In its magnetic order, a distortion strains the crystal by up to 2.1%, which is averaged out in the structure that is given."]}, "run_times": {"relaxation_and_ground_state": ["The learned potential PET-MAD, first guess at the structure, which DFT may not use (8 atoms): 12 s on 4 vCPUs (AMD EPYC).", "r²SCAN single point, 6 runs (8 atoms): from 5 s (7×7×7 k-mesh, light settings) to 14 s (8×8×8 k-mesh, spin-polarised) on 4 vCPUs (AMD EPYC), summing to 54 s.", "r²SCAN single point, 4 runs (16 atoms, spin-polarised): from 7 s (216 k-points, light settings) to 11 s (256 k-points) on 16 vCPUs (AMD EPYC), summing to 34 s.", "r²SCAN relaxation (8 atoms, 6×6×6 k-mesh, spin-polarised, 4 steps): 12 s on 4 vCPUs (AMD EPYC).", "r²SCAN relaxation (16 atoms, 108 k-points, spin-polarised, 8 steps): 15 s on 16 vCPUs (AMD EPYC).", "r²SCAN single point with band energies (16 atoms, 256 k-points, bands at 88 k-points, spin-polarised): 20 s on 16 vCPUs (AMD EPYC).", "Together these used 24 vCPU-minutes."]}}